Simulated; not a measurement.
{"formula": "V5Cr4Zn", "space_group": "P4/mmm", "property": "orbital make-up of the electronic states", "method": {"name": "r²SCAN, with Löwdin's projections of the states", "program": "our DFT code", "known_error": "In our tests on 61 crystals, our DFT code and VASP agreed within 0.05 eV on a centre and 1 point on a share nine times in ten, but another choice of orbitals often changes a share by 10 to 60% of itself, and typically moves a centre by 0.1 eV, or by 0.3 for an early metal's d and 0.7 for a metal's p."}, "notes": ["Our DFT code projects the states on free atoms' orbitals, made orthogonal by Löwdin's method, and our own script averages over energy, so counts and shares are approximate.", "A shell's centre is the mean energy of the middle 80% of its filled states, over all its element's atoms, and its marks are the means around their 10% and 90% points. Its count includes its share of the bonds, so a formally empty shell has one too.", "In our tests against measurement (in arXiv:1505.05245 and arXiv:2007.11150), r²SCAN put the d states of Zn and Cd 1.6 to 3.2 eV too high.", "Energies are from the Fermi level, and states are counted down to −17 eV. A shell may have gaps between its marks, so its centre is a mean and needn't be a level. Weight in a distant band can pull a mark far out, and the centre too.", "Densities of states are of both spins, and are converged to about 5%, except beside narrow peaks and in dips. Those at the Fermi level are averaged over about 0.1 eV, so beside a steep edge they take in its tail.", "The rest of the states lies in shells that aren't named, such as most elements' outer s, or in no orbital, as between the atoms. Most metals' empty p shells aren't projected on, so their neighbours' counts and shares take in part of that weight.", "The remaining notes are on the crystal's structure and ground state.", "r²SCAN puts the magnetic metals Cr, Fe and Co too low in energy beside many of their compounds, so one that has been made can seem unstable, most of all where that element is among its competing phases.", "r²SCAN can give a metal moments that are too large, or that the real one lacks, and can choose the wrong order."], "structure": {"cell": {"a": 2.971, "c": 14.677}, "sites": [["V", "1a", 0, 0, 0], ["V", "2g", 0, 0, 0.1994], ["V", "2g", 0, 0, 0.3916], ["Cr", "2h", 0.5, 0.5, 0.0996], ["Cr", "2h", 0.5, 0.5, 0.2999], ["Zn", "1d", 0.5, 0.5, 0.5]], "relaxed_in": "r²SCAN", "starting_structure": "a calculated one from the Alexandria database"}, "values": {"filled_shells": {"V 3d": {"electrons_per_atom": 3.9, "centre_eV": -1.6, "lower_mark_eV": -3.3, "upper_mark_eV": -0.4}, "Cr 3d": {"electrons_per_atom": 5.2, "centre_eV": -1.66, "lower_mark_eV": -3.1, "upper_mark_eV": -0.5}, "Zn 3d": {"electrons_per_atom": 9.9, "centre_eV": -7.23, "lower_mark_eV": -7.5, "upper_mark_eV": -6.9}}, "states_at_the_fermi_level_per_eV_per_atom": 0.83, "mean_states_per_eV_per_atom_in_ranges_from_the_fermi_level": {"−1.5 to 0 eV": 1.49, "−0.3 to 0 eV": 1.02, "0 to 0.3 eV": 0.68, "0 to 1.5 eV": 0.57}, "shares_at_the_fermi_level_percent": {"V 3d": 57, "Cr 3d": 26, "the rest": 17}, "states_at_the_fermi_level_per_eV_per_atom_of_its_element": {"V 3d": 0.95, "Cr 3d": 0.54, "Zn 3d": 0.02}}, "ground_state": {"method": "r²SCAN", "program": "our DFT code", "energy_above_hull_meV_per_atom": 43, "magnetic_order": "antiferromagnetic"}, "notes_on_the_results": {"notes": ["Within 1.5 eV of the Fermi level the density of states, per eV and atom and averaged over about 0.1 eV, is highest (1.90) at −1.05 eV. Within 1.5 eV of the Fermi level it is lowest (0.35) at +1.10 eV."]}, "run_times": {"this_property": ["Our DFT code, r²SCAN single point with density of states (20 atoms, 432 k-points, 1,452-point k-mesh for the density of states, spin-polarised): 66 s on 16 vCPUs (AMD EPYC)."]}}